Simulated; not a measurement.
{"formula": "C12H8AgN3O5", "space_group": "P-1", "property": "electric field gradients and quadrupole couplings", "method": {"name": "r²SCAN+rVV10", "program": "dft", "known_error": "In our tests on 74 crystals, 83 quadrupole couplings of various elements lay typically 10% from the measured ones, and within 25% four times in five, though small ones can be far off."}, "notes": ["The gradients are for atoms at rest. Vzz is the tensor's principal value of largest size. A coupling is the size of eQVzz/h, for the isotope's tabulated quadrupole moment Q (Stone, IAEA, INDC(NDS)-0833, 2021). A site's number counts its element's sites in the structure's order.", "Our tests had no ²H, and no ¹⁴N in a molecule. Where water or a CH₃, NH₃ or NH₄ group turns, a measured coupling is an average, and can be far smaller.", "The remaining notes are on the crystal's structure and ground state.", "r²SCAN+rVV10 puts Cu's and Ag's filled d levels too high, so such a compound's gap is typically 0.6 to 1.1 eV too narrow, and can close."], "caution": "Some of these results are doubtful; see the notes after them.", "values": {"sites": {"Ag": {"Vzz_1e21_V_per_m2": 11.8, "asymmetry": 0.82}, "C1": {"Vzz_1e21_V_per_m2": -2.06, "asymmetry": 0.5}, "C2": {"Vzz_1e21_V_per_m2": 2.45, "asymmetry": 0.36}, "C3": {"Vzz_1e21_V_per_m2": -3.63, "asymmetry": 0.65}, "C4": {"Vzz_1e21_V_per_m2": 2.72, "asymmetry": 0.33}, "C5": {"Vzz_1e21_V_per_m2": 3.15, "asymmetry": 0.06}, "C6": {"Vzz_1e21_V_per_m2": 2.79, "asymmetry": 0.08}, "C7": {"Vzz_1e21_V_per_m2": 3.85, "asymmetry": 0.31}, "C8": {"Vzz_1e21_V_per_m2": 2.53, "asymmetry": 0.88}, "C9": {"Vzz_1e21_V_per_m2": 3.15, "asymmetry": 0.8}, "C10": {"Vzz_1e21_V_per_m2": -3.88, "asymmetry": 0.19}, "C11": {"Vzz_1e21_V_per_m2": 1.11, "asymmetry": 0.17}, "C12": {"Vzz_1e21_V_per_m2": 0.99, "asymmetry": 0.59}, "O1": {"Vzz_1e21_V_per_m2": 21.3, "asymmetry": 0.91, "isotope": "17O", "quadrupole_coupling_size_MHz": 13.2, "highest_NQR_line_MHz": 3.54}, "O2": {"Vzz_1e21_V_per_m2": -16.2, "asymmetry": 0.04, "isotope": "17O", "quadrupole_coupling_size_MHz": 10.0, "highest_NQR_line_MHz": 3.0}, "O3": {"Vzz_1e21_V_per_m2": 15.2, "asymmetry": 0.17, "isotope": "17O", "quadrupole_coupling_size_MHz": 9.4, "highest_NQR_line_MHz": 2.8}, "O4": {"Vzz_1e21_V_per_m2": 21.2, "asymmetry": 0.7, "isotope": "17O", "quadrupole_coupling_size_MHz": 13.1, "highest_NQR_line_MHz": 3.64}, "O5": {"Vzz_1e21_V_per_m2": 21.6, "asymmetry": 0.71, "isotope": "17O", "quadrupole_coupling_size_MHz": 13.4, "highest_NQR_line_MHz": 3.71}, "N1": {"Vzz_1e21_V_per_m2": -5.72, "asymmetry": 0.23, "Vzz_axis": "at 57° to its shortest bond (to C)", "isotope": "14N", "quadrupole_coupling_size_MHz": 2.83, "highest_NQR_line_MHz": 2.28}, "N2": {"Vzz_1e21_V_per_m2": -6.14, "asymmetry": 0.35, "Vzz_axis": "at 86° to the line to its nearest atom, an H", "isotope": "14N", "quadrupole_coupling_size_MHz": 3.04, "highest_NQR_line_MHz": 2.55}, "N3": {"Vzz_1e21_V_per_m2": -0.55, "asymmetry": 0.26, "Vzz_axis": "at 89° to its shortest bond (to O)", "isotope": "14N", "quadrupole_coupling_size_MHz": 0.272, "highest_NQR_line_MHz": 0.222}, "H1": {"Vzz_1e21_V_per_m2": 2.75, "asymmetry": 0.07, "isotope": "2H", "quadrupole_coupling_size_MHz": 0.19, "highest_NQR_line_MHz": 0.146}, "H2": {"Vzz_1e21_V_per_m2": 3.31, "asymmetry": 0.15, "isotope": "2H", "quadrupole_coupling_size_MHz": 0.229, "highest_NQR_line_MHz": 0.18}, "H3": {"Vzz_1e21_V_per_m2": 2.82, "asymmetry": 0.08, "isotope": "2H", "quadrupole_coupling_size_MHz": 0.195, "highest_NQR_line_MHz": 0.15}, "H4": {"Vzz_1e21_V_per_m2": 3.64, "asymmetry": 0.15, "isotope": "2H", "quadrupole_coupling_size_MHz": 0.252, "highest_NQR_line_MHz": 0.198}, "H5": {"Vzz_1e21_V_per_m2": 2.86, "asymmetry": 0.06, "isotope": "2H", "quadrupole_coupling_size_MHz": 0.198, "highest_NQR_line_MHz": 0.152}, "H6": {"Vzz_1e21_V_per_m2": 2.83, "asymmetry": 0.06, "isotope": "2H", "quadrupole_coupling_size_MHz": 0.196, "highest_NQR_line_MHz": 0.15}, "H7": {"Vzz_1e21_V_per_m2": 2.78, "asymmetry": 0.12, "isotope": "2H", "quadrupole_coupling_size_MHz": 0.192, "highest_NQR_line_MHz": 0.15}, "H8": {"Vzz_1e21_V_per_m2": 2.87, "asymmetry": 0.09, "isotope": "2H", "quadrupole_coupling_size_MHz": 0.199, "highest_NQR_line_MHz": 0.153}}}, "structure": {"cell": {"a": 5.101, "b": 10.309, "c": 10.87, "alpha": 99.78, "beta": 99.72, "gamma": 91.99}, "sites": [["Ag", "2i", 0.1375, 0.1854, 0.4579], ["C", "2i", 0.0273, 0.4074, 0.2873], ["C", "2i", 0.0495, 0.397, 0.8105], ["C", "2i", 0.0745, 0.4866, 0.1989], ["C", "2i", 0.1614, 0.5532, 0.636], ["C", "2i", 0.2349, 0.3609, 0.7336], ["C", "2i", 0.2921, 0.4394, 0.6468], ["C", "2i", 0.3174, 0.8137, 0.9561], ["C", "2i", 0.3201, 0.2564, 0.2156], ["C", "2i", 0.3683, 0.8961, 0.8609], ["C", "2i", 0.3685, 0.3362, 0.1218], ["C", "2i", 0.4617, 0.6975, 0.9602], ["C", "2i", 0.4538, 0.1406, 0.2192], ["O", "2i", 0.1217, 0.9352, 0.3729], ["O", "2i", 0.1507, 0.8457, 0.0249], ["O", "2i", 0.2429, 0.4485, 0.1166], ["O", "2i", 0.2915, 0.7907, 0.4819], ["O", "2i", 0.4547, 0.097, 0.6087], ["N", "2i", 0.155, 0.2934, 0.2958], ["N", "2i", 0.2328, 0.0038, 0.8585], ["N", "2i", 0.3176, 0.8764, 0.4144], ["H", "2i", 0.0019, 0.337, 0.8777], ["H", "2i", 0.0926, 0.0251, 0.9137], ["H", "2i", 0.204, 0.6156, 0.57], ["H", "2i", 0.2399, 0.056, 0.7883], ["H", "2i", 0.3381, 0.2719, 0.7411], ["H", "2i", 0.4427, 0.4112, 0.5895], ["H", "2i", 0.418, 0.0801, 0.2878], ["H", "2i", 0.4271, 0.6347, 0.0269]], "relaxed_in": "r²SCAN+rVV10", "starting_structure": "a measured one from the Crystallography Open Database"}, "ground_state": {"method": "r²SCAN+rVV10", "program": "dft", "energy_above_hull_meV_per_atom": 387, "magnetic_order": "none"}, "notes_on_the_results": {"notes": ["By Löwdin's projections, N1's p orbital along the axis of Vzz holds 1.55 electrons, and the two across it 1.20 each on average; N2's p orbital along the axis of Vzz holds 1.59 electrons, and the two across it 1.29 each on average; N3's p orbital along the axis of Vzz holds 1.16 electrons, and the two across it 0.98 each on average. These counts move charge from anions to cations, so they compare only between sites with like neighbours, and to about 0.03 electron. In our tests such counts followed large changes of a gradient, but not always those of about 10%.", "Where the asymmetry is near 1, Vzz's sign and axis say little."]}, "run_times": {"this_property": ["r²SCAN+rVV10 single point with electric field gradients (58 atoms, 72 k-points): 27 s on 16 vCPUs (AMD EPYC).", "r²SCAN+rVV10 single point (58 atoms, 72 k-points): 43 s on 16 vCPUs (AMD EPYC).", "Together these used 19 vCPU-minutes."]}}